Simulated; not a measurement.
{"formula": "K3LaU2Se6", "space_group": "C2/m", "property": "altermagnetism and spin splitting", "method": {"name": "r²SCAN+rVV10", "program": "dft", "known_error": "Its classing of a given order agreed with a second analysis for all 137 antiferromagnets in our tests, so it is as sure as the calculated order and structure."}, "notes": ["These values belong to the calculated collinear order, which may well not be the real one, and another order would have others.", "The values leave out spin–orbit coupling.", "The remaining notes are on the crystal's structure and ground state.", "A partly filled 5f shell has several states in r²SCAN, and a calculation can end in one that is up to 0.1 eV per atom above the lowest, with another gap and another ranking of the magnetic orders.", "The moments on uranium are the spins alone, without the orbital moment, which opposes the spin and is usually as large or larger. The real moments on uranium, and their order, may be quite different, or they may vanish.", "r²SCAN puts the filled 5f levels of uranium too high and the empty ones too low, so the real gap may be much wider than r²SCAN's.", "With spin–orbit coupling a gap in r²SCAN+rVV10 is usually too narrow, so it needn't be nearer the real one than the gap without.", "r²SCAN+rVV10 can choose the wrong magnetic order, or give one to a crystal that really has none."], "caution": "The crystal's structure or ground state is in some doubt; see the notes after the results.", "structure": {"cell": {"a": 7.521, "b": 13.046, "c": 7.958, "beta": 108.44}, "sites": [["K", "2a", 0, 0, 0], ["K", "4g", 0, 0.3346, 0], ["La", "2d", 0, 0.5, 0.5], ["U", "4h", 0, 0.1668, 0.5], ["Se", "4i", 0.2321, 0, 0.7136], ["Se", "8j", 0.2407, 0.3307, 0.7143]], "relaxed_in": "r²SCAN+rVV10", "starting_structure": "a calculated one from the Alexandria database"}, "values": {"is_altermagnet": false, "largest_spin_moment_within_a_sphere_μB": 2.66}, "ground_state": {"method": "r²SCAN+rVV10", "program": "dft", "energy_above_hull_meV_per_atom": 1, "magnetic_order": "antiferromagnetic"}, "notes_on_the_results": {"notes": ["In the calculated order, spins are opposed in 1/3 of the U–U pairs at 4.35 Å. The real crystal's pattern can be another.", "It isn't an altermagnet, since a translation takes one spin's atoms to the other's, which makes the two spins' bands the same at every k-point. None of the orders that were searched is one.", "The remaining notes are on the crystal's structure and ground state.", "The ground state's band edges weren't searched for again with spin–orbit coupling, so its gap with that may be too wide."]}}